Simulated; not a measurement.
{"formula": "CaBi2PuO8", "space_group": "Cmmm", "property": "band gap", "method": {"name": "HSE06, without phonons or spin–orbit coupling", "program": "dft", "known_error": "In our tests HSE06 left no gap in two magnets that are measured to have one of about 1 eV or more."}, "notes": ["The calculation keeps the crystal's symmetry, so it could miss a gap that needs orbitals or charges to order, or atoms to pair.", "The remaining notes are on the crystal's structure and ground state.", "A partly filled 5f shell has several states in r²SCAN, and a calculation can end in one that is up to 0.1 eV per atom above the lowest, with another gap and another ranking of the magnetic orders.", "r²SCAN can give a metal moments that are too large, or that the real one lacks, and can choose the wrong order."], "caution": "The crystal's structure or ground state is in some doubt; see the notes after the results.", "values": {"band_gap_eV": 0.0}, "structure": {"cell": {"a": 7.189, "b": 7.256, "c": 6.933}, "sites": [["Ca", "2a", 0, 0, 0], ["Bi", "4l", 0, 0.5, 0.2475], ["Pu", "2d", 0, 0, 0.5], ["O", "4i", 0, 0.3152, 0], ["O", "4j", 0, 0.3021, 0.5], ["O", "8o", 0.1864, 0, 0.2842]], "relaxed_in": "r²SCAN", "starting_structure": "a calculated one from the Alexandria database"}, "ground_state": {"method": "r²SCAN", "program": "dft", "energy_above_hull_meV_per_atom": 70, "band_gap_eV": 0.0, "band_gap_with_spin_orbit_eV": 0.0, "magnetic_order": "antiferromagnetic"}, "notes_on_the_results": {"notes": ["The valence and conduction bands overlap, by at least 0.09 eV.", "The remaining notes are on the crystal's structure and ground state.", "The ground state's moments on plutonium are the spins alone, without the orbital moments that spin–orbit coupling brings. The real moments on plutonium, and their order, may be quite different, or they may vanish.", "r²SCAN puts the filled 5f levels of plutonium too high and the empty ones too low, which can close a gap. Such salts are usually insulators, so the real crystal may well have a gap."]}, "run_times": {"this_property": ["HSE06 single point with band energies (24 atoms, 48 k-points, bands at 7 k-points, spin-polarised): 14 min on 16 vCPUs (Intel Xeon).", "PBEsol+U single point, 7 runs (24 atoms, 2×2×2 k-mesh, spin-polarised): 8 to 14 s each on 4 vCPUs, summing to 74 s.", "PBEsol+U search for the lowest filling of the orbitals (24 atoms, 2×2×2 k-mesh, spin-polarised, light settings): 35 s on 4 vCPUs (AMD EPYC).", "HSE06 single point (24 atoms, 48 k-points, spin-polarised): 7.3 min on 16 vCPUs (Intel Xeon).", "Together these used 5.8 vCPU-hours."]}}